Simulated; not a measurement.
{"formula": "CaSiN2", "space_group": "Pbca", "property": "relaxed structure and ground state", "method": {"name": "RPBE", "program": "dft", "in_general": "The crystal is relaxed with density functional theory in a plane-wave PAW code, using RPBE, a GGA functional, with spin. DFT starts from a learned potential's guess (PET-MAD or PET-OMat) where that lies near the starting structure, and from the starting structure too where the guess goes far. A few collinear magnetic orders are tried wherever a moment survives, and the relaxation keeps the starting symmetry unless such an order lowers it. All this is at 0 K, for perfectly ordered crystals, without zero-point energy, spin–orbit coupling, a Hubbard U or long-range dispersion forces."}, "values": {"volume_Å3_per_atom": 12.65, "density_g_per_cm3": 3.16, "formation_energy_eV_per_atom": -1.031, "band_gap_eV": 3.45, "least_direct_gap_eV": 3.45, "magnetic_order": "none"}, "structure": {"cell": {"a": 5.218, "b": 10.383, "c": 14.94}, "sites": [["Ca", "8c", 0.1538, 0.227, 0.1881], ["Ca", "8c", 0.2396, 0.5055, 0.5649], ["Si", "8c", 0.1861, 0.23, 0.4375], ["Si", "8c", 0.2237, 0.5165, 0.8121], ["N", "8c", 0.097, 0.5227, 0.2158], ["N", "8c", 0.1461, 0.7257, 0.0364], ["N", "8c", 0.1985, 0.5728, 0.4094], ["N", "8c", 0.232, 0.1799, 0.8385]], "relaxed_in": "RPBE", "starting_structure": "a measured one from the Crystallography Open Database", "before_relaxation": {"space_group": "Pbca", "cell": {"a": 5.123, "b": 10.207, "c": 14.823}, "sites": [["Ca", "8c", 0.1538, 0.2259, 0.1876], ["Ca", "8c", 0.2414, 0.5097, 0.565], ["Si", "8c", 0.1828, 0.23, 0.4372], ["Si", "8c", 0.2265, 0.5166, 0.8121], ["N", "8c", 0.0949, 0.5226, 0.2155], ["N", "8c", 0.1495, 0.7239, 0.0354], ["N", "8c", 0.1972, 0.5732, 0.409], ["N", "8c", 0.2238, 0.1798, 0.8382]]}}, "measured": ["Measured at 150 K: a = 5.123 Å, b = 10.207 Å and c = 14.823 Å (Gál et al., Inorganic Chemistry, 2004; COD 4311197). The relaxed volume is 4.4% larger. In the measured cell, the relaxed fractional coordinates put every atom within 0.05 Å of its measured place."], "notes_on_the_results": {"notes": ["Relaxed CaSiN₂: space group Pbca, 64 atoms in the primitive cell, 12.65 Å³ per atom, 3.16 g/cm³", "Neighbours: Ca1 has 8 N (4 at 2.44 to 2.52 and 4 at 2.84 to 3.19 Å), 3 Ca (1 at 3.07 and 2 at 3.20 Å) and 2 Si at 3.08 and 3.16 Å [2 more N at 3.73 to 3.75 Å]. Ca2 has 6 N (4 at 2.43 to 2.51 and 2 at 2.87 to 3.07 Å), 1 Si at 3.03 Å and 1 Ca at 3.07 Å [2 more N at 3.38 to 3.47 Å]. Si1 and Si2 have 4 N at 1.76 to 1.79 Å [SiN₄ tetrahedron, angles 104 to 119°]. N1 and N3 have 2 Si at 1.76 to 1.79 Å (126 to 130° apart) and 4 Ca (2 at 2.43 to 2.52 and 2 at 2.84 to 3.11 Å). N2 and N4 have 2 Si at 1.76 to 1.78 Å (131 to 136° apart) and 3 Ca (2 at 2.44 to 2.51 and 1 at 2.87 to 3.19 Å). The shortest Si–Si distance is 3.18 Å.", "Formation energy: −1.031 eV per atom, from fcc Ca (space group Fm-3m), Si (space group Fd-3m) and N₂ molecules.", "Magnetism: no moments survive from a start with parallel spins.", "Band gap (RPBE): 3.45 eV, direct, at Γ. The valence bands are as high at a point near k = (0.25, 0, 0), to within 0.01 eV. Here k is in the reciprocal axes of the conventional cell."]}, "run_times": {"this_calculation": ["The learned potential PET-MAD, first guess at the structure, which DFT may not use (64 atoms): 13 s on 4 vCPUs (Intel Xeon).", "RPBE single point, 2 runs (64 atoms): 16 s (16 k-points, spin-polarised) and 24 s (48 k-points) on 16 vCPUs (AMD EPYC).", "RPBE relaxation (64 atoms, 16 k-points, 6 steps): 31 s on 16 vCPUs (AMD EPYC).", "RPBE single point with band energies, 2 runs (64 atoms, 16 k-points): 17 s (bands at 11 k-points) and 71 s (bands at 37 k-points) on 16 vCPUs.", "Together these used 43 vCPU-minutes."]}}